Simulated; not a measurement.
{"formula": "Sc3FeZn2", "space_group": "P4/mmm", "property": "magnetic ground state among collinear orders", "method": {"name": "r²SCAN", "program": "dft", "known_error": "On metals of V to Ni other than oxides and halides in our tests, it told rightly whether a magnet has a net moment or is an antiferromagnet in 82 of 96, made strong magnets' net moments 14% too large on average, and gave moments to 13 of 22 that have no magnetic order. Its competing phases and elements may have used any of our builds. Put on one zero, their energies agreed within 0.13 meV per atom in nine of ten, but about one magnetic run in fifty ended in another state."}, "notes": ["The moments are spins alone, and a site's is that within a sphere whose radius is about 0.4 of its atom's shortest bond.", "A label such as Sc1 counts that element's sites, in the structure's order.", "Moments that are too large can reverse the polarisation's sign, as they do in iron.", "r²SCAN puts the magnetic metals Cr, Fe and Co too low in energy beside many of their compounds, so one that has been made can seem unstable, most of all where that element is among its competing phases.", "In our tests r²SCAN made most magnetic metals' net moments too large, a few by over half. A weak moment can be several times too large, and even a large one may not be real."], "caution": "Some of these results are doubtful; see the notes after them.", "values": {"magnetic_order": "ferromagnetic", "kind_of_order_is_decided_in_this_method": false, "net_moment_μB_per_formula_unit": 0.85, "magnetisation_T": 0.093, "site_moments_μB": {"Sc1": -0.07, "Sc2": -0.35, "Fe": 2.4}, "spin_polarisation_at_fermi_level_percent": -31, "list_of_orders": [{"order": "parallel spins", "energy_meV_per_magnetic_atom": 0}, {"order": "spins opposed in none of the Fe–Fe pairs at 3.27 Å, none at 4.63 Å and all at 10.03 Å", "energy_meV_per_magnetic_atom": 4.9}, {"order": "spins opposed in 1/4 of the Fe–Fe pairs at 3.27 Å, half at 4.63 Å and none at 10.03 Å", "energy_meV_per_magnetic_atom": 79}, {"order": "spins opposed in half of the Fe–Fe pairs at 3.27 Å, all at 4.63 Å and none at 10.03 Å", "energy_meV_per_magnetic_atom": 82}, {"order": "spins opposed in all of the Fe–Fe pairs at 3.27 Å, none at 4.63 Å and none at 10.03 Å (1.3 μB on Fe)", "energy_meV_per_magnetic_atom": 185}]}, "structure": {"cell": {"a": 3.271, "c": 10.034}, "sites": [["Sc", "1a", 0, 0, 0], ["Sc", "2g", 0, 0, 0.3452], ["Fe", "1d", 0.5, 0.5, 0.5], ["Zn", "2h", 0.5, 0.5, 0.1719]], "relaxed_in": "r²SCAN", "starting_structure": "a calculated one from the Alexandria database"}, "ground_state": {"method": "r²SCAN", "program": "dft", "energy_above_hull_meV_per_atom": 67}, "notes_on_the_results": {"notes": ["By their coarse meshes of k-points, the list's energies can be several meV off.", "The polarisation is averaged over about 0.1 eV, and is negative since it favours the minority spin.", "The magnetic order is undecided, since the lowest states are too close to rank with confidence. One of them has opposed spins and no net moment, and the values are for another. The opposed moments on Sc are too small to count in the order's name, and over 0.5 μB they would make it ferrimagnetic.", "This is the lowest state found from ten collinear starts. The list's distances and energies, per Fe, are from rougher runs with fewer k-points, on the structure relaxed from parallel spins. With the two compared states relaxed and with the full k-points, the best other state lies 3.2 meV per Fe higher. The list leaves out further states, from +108 up."]}}